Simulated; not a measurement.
{"formula": "RuO4", "space_group": "P-43n", "property": "refractive index and optical absorption", "method": {"name": "r²SCAN+rVV10 by independent particles, moved to HSE06's gap, without excitons, local fields, phonons or spin–orbit coupling", "program": "dft", "known_error": "In our tests on three crystals of molecules or rare-gas atoms the refractive index was 6 to 9% too high, partly because their relaxed cells are denser than the measured ones."}, "notes": ["The onsets rest on HSE06's gap, which is too narrow in such crystals, and leave out excitons, which lower a real edge and so take back much of that error, or reverse it. In our two tests, that gap lay 0.3 and 0.4 eV above the measured edge of absorption.", "The remaining notes are on the crystal's structure and ground state.", "In a crystal of molecules, the gap in r²SCAN+rVV10 was typically 35 to 45% narrower than by G₀W₀ in our tests."], "structure": {"cell": {"a": 8.308}, "sites": [["Ru", "2a", 0, 0, 0], ["Ru", "6c", 0.25, 0.5, 0], ["O", "8e", 0.117, 0.117, 0.117], ["O", "24i", 0.1164, 0.3664, 0.3819]], "relaxed_in": "r²SCAN+rVV10", "starting_structure": "a calculated one from the Materials Project"}, "values": {"refractive_index_at_long_wavelengths": 2.33, "electronic_permittivity": 5.44, "refractive_index_at_589_nm": 2.49, "abbe_number": 11, "onset_of_direct_absorption_at_1_per_μm_eV": 3.63, "onset_above_band_gap_eV": 0.07, "onset_of_direct_absorption_at_10_per_μm_eV": 3.75, "direct_absorption_at_589_nm_per_μm": 0, "efficiency_of_an_ideal_solar_cell_0.5_μm_thick_by_direct_absorption_percent": 0.8}, "ground_state": {"method": "r²SCAN+rVV10", "program": "dft", "energy_above_hull_meV_per_atom": 88, "magnetic_order": "none"}, "notes_on_the_results": {"notes": ["Every transition is moved up by 0.93 eV, which makes the least direct gap 3.56 eV, as in HSE06. That is also its band gap.", "The transition across r²SCAN+rVV10's least direct gap, at Γ, is weak: its Kane energy 2|p|²/m is 0.06 eV, as a mean over polarisations. Several states lie at each end, and the Kane energy is summed over those at one end. The first transition at that point whose mean Kane energy is 1 eV or more lies 0.10 eV higher.", "Up to 11 eV, the mean ε₂, smoothed by 0.1 eV, has peaks of 17 at 4.3 eV, 8.4 at 6.6 eV and 13 at 8.5 eV."]}, "run_times": {"this_property": ["HSE06 single point with band energies (40 atoms, 3×3×3 k-mesh, bands at 3 k-points): 49 s on 32 vCPUs (AMD EPYC).", "r²SCAN+rVV10 single point with independent-particle optics (40 atoms, 32 k-points, 322 bands, k·p interpolation between the k-points): 70 s on 4 vCPUs (AMD EPYC).", "r²SCAN+rVV10 single point with independent-particle optics (40 atoms, 32 k-points, 1 k-point for the optics, 103 empty bands): 1.9 min on 4 vCPUs (Intel Xeon).", "Together these used 39 vCPU-minutes."]}}